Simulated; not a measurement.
{"formula": "LaRuPdSi2", "space_group": "I-4m2", "property": "electric field gradients and quadrupole couplings", "method": {"name": "r²SCAN", "program": "dft", "known_error": "In our tests on 74 crystals, 83 quadrupole couplings of various elements lay typically 10% from the measured ones, and within 25% four times in five, though small ones can be far off."}, "notes": ["The gradients are for atoms at rest. Vzz is the tensor's principal value of largest size. A coupling is the size of eQVzz/h, for the isotope's tabulated quadrupole moment Q (Stone, IAEA, INDC(NDS)-0833, 2021)."], "caution": "Some of these results are doubtful; see the notes after them.", "structure": {"cell": {"a": 4.143, "c": 10.418}, "sites": [["La", "2a", 0, 0, 0], ["Ru", "2c", 0, 0.5, 0.25], ["Pd", "2d", 0, 0.5, 0.75], ["Si", "4e", 0, 0, 0.3719]], "relaxed_in": "r²SCAN", "starting_structure": "a calculated one from the Open Quantum Materials Database"}, "values": {"sites": {"La": {"Vzz_1e21_V_per_m2": -5.64, "asymmetry": 0.0, "Vzz_axis": "along c", "isotope": "139La", "quadrupole_coupling_size_MHz": 28.1, "highest_NQR_line_MHz": 6.02}, "Ru": {"Vzz_1e21_V_per_m2": -5.22, "asymmetry": 0.0, "isotope": "101Ru", "quadrupole_coupling_size_MHz": 58.0, "highest_NQR_line_MHz": 17.4}, "Pd": {"Vzz_1e21_V_per_m2": null}, "Si": {"Vzz_1e21_V_per_m2": -2.29, "asymmetry": 0.77}}}, "ground_state": {"method": "r²SCAN", "program": "dft", "energy_above_hull_meV_per_atom": 44, "magnetic_order": "none"}, "notes_on_the_results": {"notes": ["In 10²¹ V/m², Vzz comes out as −0.09 (asymmetry 0.00) at Pd. That isn't given as a value, since it changes much with the k-points.", "At Ru and Si, a coarser mesh of k-points may change the gradient by up to a quarter, or by 0.04 × 10²¹ V/m² where it is small."]}, "run_times": {"this_property": ["r²SCAN single point with electric field gradients, 2 runs (5 atoms): 18 s (2,025 k-points) and 40 s (4,608 k-points) on 4 vCPUs (AMD EPYC)."]}}